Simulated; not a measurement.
{"formula": "SrFeCoP2", "space_group": "I-4m2", "property": "orbital make-up of the electronic states", "method": {"name": "r²SCAN, with Löwdin's projections of the states", "program": "our DFT code", "known_error": "In our tests on 61 crystals, our DFT code and VASP agreed within 0.05 eV on a centre and 1 point on a share nine times in ten, but another choice of orbitals often changes a share by 10 to 60% of itself, and typically moves a centre by 0.1 eV, or by 0.3 for an early metal's d and 0.7 for a metal's p."}, "notes": ["Our DFT code projects the states on free atoms' orbitals, made orthogonal by Löwdin's method, and our own script averages over energy, so counts and shares are approximate.", "A shell's centre is the mean energy of the middle 80% of its filled states, over all its element's atoms, and its marks are the means around their 10% and 90% points. Its count includes its share of the bonds, so a formally empty shell has one too.", "Energies are from the Fermi level, and states are counted down to −12 eV, or −17 for P 3p. A shell may have gaps between its marks, so its centre is a mean and needn't be a level. Weight in a distant band can pull a mark far out, and the centre too.", "Densities of states are of both spins, and are converged to about 5%, except beside narrow peaks and in dips. Those at the Fermi level are averaged over about 0.1 eV, so beside a steep edge they take in its tail.", "The rest of the states lies in shells that aren't named, such as most elements' outer s, or in no orbital, as between the atoms. Most metals' empty p shells aren't projected on, so their neighbours' counts and shares take in part of that weight.", "The empty d shell of Sr is projected on for the shares, and not for the counts.", "The d shell of Sr is wide enough to take in part of the neighbours' states, so its weight at the Fermi level can be too high.", "The remaining notes are on the crystal's structure and ground state.", "r²SCAN puts the magnetic metals Cr, Fe and Co too low in energy beside many of their compounds, so one that has been made can seem unstable, most of all where that element is among its competing phases."], "structure": {"cell": {"a": 3.724, "c": 11.764}, "sites": [["Sr", "2a", 0, 0, 0], ["Fe", "2c", 0, 0.5, 0.25], ["Co", "2d", 0, 0.5, 0.75], ["P", "4e", 0, 0, 0.3469]], "relaxed_in": "r²SCAN", "starting_structure": "a calculated one from the Open Quantum Materials Database"}, "values": {"filled_shells": {"Fe 3d": {"electrons_per_atom": 7.1, "centre_eV": -2.18, "lower_mark_eV": -4.8, "upper_mark_eV": -0.8}, "Co 3d": {"electrons_per_atom": 8.0, "centre_eV": -2.42, "lower_mark_eV": -4.8, "upper_mark_eV": -1.0}, "P 3p": {"electrons_per_atom": 4.0, "centre_eV": -4.49, "lower_mark_eV": -6.0, "upper_mark_eV": -2.1}}, "states_at_the_fermi_level_per_eV_per_atom": 0.36, "mean_states_per_eV_per_atom_in_ranges_from_the_fermi_level": {"−1.5 to 0 eV": 0.85, "−0.3 to 0 eV": 0.33, "0 to 0.3 eV": 0.42, "0 to 1.5 eV": 0.69}, "shares_at_the_fermi_level_percent": {"Fe 3d": 31, "P 3p": 22, "Co 3d": 19, "Sr 4d": 17, "the rest": 12}, "states_at_the_fermi_level_per_eV_per_atom_of_its_element": {"Sr 4d": 0.3, "Fe 3d": 0.55, "Co 3d": 0.34, "P 3p": 0.19}}, "ground_state": {"method": "r²SCAN", "program": "our DFT code", "energy_above_hull_meV_per_atom": 15, "magnetic_order": "none"}, "notes_on_the_results": {"notes": ["Within 1.5 eV of the Fermi level the density of states, per eV and atom and averaged over about 0.1 eV, is highest (1.84) at −1.15 eV. It stays above half of that from −1.93 to −0.98 eV, which reaches beyond those 1.5 eV. Within 1.5 eV of the Fermi level it is lowest (0.32) at −0.15 eV."]}, "run_times": {"this_property": ["Our DFT code, r²SCAN single point with density of states, 2 runs (5 atoms, 10×10×10 k-mesh, 19×19×19 k-mesh for the density of states): 19 s each on 16 vCPUs (AMD EPYC).", "Of these, the runs added for the analysis of the shells (methods run: r²SCAN) used 5.1 vCPU-minutes.", "Of these, the runs added for the analysis of the Fermi level (methods run: r²SCAN) used 5.1 vCPU-minutes.", "A calculation may also rest on runs that weren't added for it."]}}